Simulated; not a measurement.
{"formula": "C17H22N2O2", "space_group": "P1", "property": "orbital make-up of the electronic states", "method": {"name": "r²SCAN+rVV10, with Löwdin's projections of the states", "program": "our DFT code", "known_error": "In our tests on 61 crystals, our DFT code and VASP agreed within 0.05 eV on a centre and 1 point on a share nine times in ten, but another choice of orbitals often changes a share by 10 to 60% of itself, and typically moves a centre by 0.1 eV, or by 0.3 for an early metal's d and 0.7 for a metal's p."}, "notes": ["Our DFT code projects the states on free atoms' orbitals, made orthogonal by Löwdin's method, and our own script averages over energy, so counts and shares are approximate.", "A shell's centre is the mean energy of the middle 80% of its filled states, over all its element's atoms, and its marks are the means around their 10% and 90% points. Its count includes its share of the bonds, so a formally empty shell has one too.", "Energies are from the valence-band top, and states are counted down to −12 eV. A shell may have gaps between its marks, so its centre is a mean and needn't be a level. Weight in a distant band can pull a mark far out, and the centre too.", "The shares of the highest filled and the lowest empty state are means over any states that are degenerate with them. Those within 0.3 eV can differ, since a flatter band nearby can outweigh that state.", "The rest of the states lies in shells that aren't named, such as most elements' outer s, or in no orbital, as between the atoms.", "The remaining notes are on the crystal's structure and ground state.", "In a crystal of molecules, the gap in r²SCAN+rVV10 was typically 35 to 45% narrower than by G₀W₀ in our tests."], "caution": "Some of these results are doubtful; see the notes after them.", "values": {"filled_shells": {"C 2p": {"electrons_per_atom": 2.8, "centre_eV": -4.72, "lower_mark_eV": -9.0, "upper_mark_eV": -1.1}, "H 1s": {"electrons_per_atom": 0.7, "centre_eV": -5.74, "lower_mark_eV": -10.1, "upper_mark_eV": -2.8}, "O 2p": {"electrons_per_atom": 4.8, "centre_eV": -2.77, "lower_mark_eV": -7.0, "upper_mark_eV": -0.6}, "N 2p": {"electrons_per_atom": 3.9, "centre_eV": -6.18, "lower_mark_eV": -9.6, "upper_mark_eV": -0.7}}, "shares_within_0.3_eV_of_the_valence_band_top_percent": {"C 2p": 54, "N 2p": 18, "O 2p": 18, "H 1s": 7, "the rest": 2}, "shares_within_0.3_eV_of_the_conduction_band_bottom_percent": {"C 2p": 89, "H 1s": 2, "the rest": 9}, "shares_of_the_highest_filled_state_percent": {"C 2p": 65, "N 2p": 15, "O 2p": 13, "H 1s": 7, "the rest": 1}, "shares_of_the_lowest_empty_state_percent": {"C 2p": 90, "H 1s": 1, "the rest": 9}}, "structure": {"cell": {"a": 4.748, "b": 5.764, "c": 13.151, "alpha": 84.87, "beta": 84.95, "gamma": 82.47}, "sites": [["C", "1a", 0, 0, 0], ["C", "1a", 0.0586, 0.6552, 0.4002], ["C", "1a", 0.1387, 0.2751, 0.3359], ["C", "1a", 0.1982, 0.4266, 0.4059], ["C", "1a", 0.2439, 0.0154, 0.5846], ["C", "1a", 0.2024, 0.1494, 0.94], ["C", "1a", 0.2728, 0.3503, 0.9791], ["C", "1a", 0.3243, 0.0944, 0.8434], ["C", "1a", 0.4139, 0.3566, 0.484], ["C", "1a", 0.4609, 0.4882, 0.9237], ["C", "1a", 0.5182, 0.2295, 0.7886], ["C", "1a", 0.5956, 0.6608, 0.1783], ["C", "1a", 0.5901, 0.4279, 0.8285], ["C", "1a", 0.8065, 0.5809, 0.2565], ["C", "1a", 0.8112, 0.5725, 0.7774], ["C", "1a", 0.866, 0.7311, 0.3269], ["C", "1a", 0.9459, 0.3514, 0.2626], ["H", "1a", 0.084, 0.924, 0.0722], ["H", "1a", -0.0382, 0.8556, 0.9569], ["H", "1a", 0.1028, 0.7761, 0.4537], ["H", "1a", 0.2432, 0.0959, 0.3394], ["H", "1a", 0.1789, 0.4, 0.0536], ["H", "1a", 0.2675, 0.9439, 0.8092], ["H", "1a", 0.3605, 0.4687, 0.5475], ["H", "1a", 0.3922, 0.5937, 0.2008], ["H", "1a", 0.5089, 0.6458, 0.9544], ["H", "1a", 0.6525, 0.0451, 0.5328], ["H", "1a", 0.6231, 0.3946, 0.4501], ["H", "1a", 0.6156, 0.1758, 0.7152], ["H", "1a", 0.5546, 0.8521, 0.1691], ["H", "1a", 0.6731, 0.5968, 0.104], ["H", "1a", 0.6514, 0.6634, 0.6358], ["H", "1a", 0.7582, 0.9093, 0.3254], ["H", "1a", 0.7618, 0.7541, 0.797], ["H", "1a", 0.7948, 0.1028, 1.0189], ["H", "1a", 0.8949, 0.4132, 0.6371], ["H", "1a", 0.9018, 0.2301, 0.209], ["H", "1a", 1.0099, 0.6775, 0.6409], ["H", "1a", 1.0202, 0.506, 0.804], ["O", "1a", 0.3129, 0.8109, 0.6286], ["O", "1a", 0.9968, 0.1264, 0.5948], ["N", "1a", 0.4487, 0.1101, 0.52], ["N", "1a", 0.8408, 0.5789, 0.664]], "relaxed_in": "r²SCAN+rVV10", "starting_structure": "a measured one from the Crystallography Open Database"}, "ground_state": {"method": "r²SCAN+rVV10", "program": "our DFT code", "energy_above_hull_meV_per_atom": 105, "magnetic_order": "none"}, "notes_on_the_results": {"notes": ["What a shell has below the lowest energy that is counted, as in the 2s bands of N, O and F, is left out, so its count can be short. That limit may run through a band here, so the marks and centres of H 1s may depend on it.", "The remaining notes are on the crystal's structure and ground state.", "Its volume ends 6% smaller than in the measured structure from which it began. The calculation leaves out thermal and zero-point expansion."]}, "run_times": {"this_property": ["Our DFT code, r²SCAN+rVV10 single point with density of states (43 atoms, 90 k-points, 600-point k-mesh for the density of states): 2.8 min on 16 vCPUs (AMD EPYC)."]}}